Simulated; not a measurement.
{"formula": "ZnTi4N3", "space_group": "P6_3/mmc", "property": "Bader charges", "method": {"name": "r²SCAN, with Bader's analysis of the density", "program": "our DFT code", "known_error": "In our tests on over 100 crystals, our DFT code's and VASP's mean charges of an element differed by 0.01 e in the median, and by about 0.3 e at most, in perchlorates, where our DFT code's match a calculation with all the electrons."}, "notes": ["Sites are numbered by element in the order of the structure's list, and are given only where an element's atoms differ by 0.05 e or more.", "A Bader charge is not an oxidation state: in a salt it's usually smaller, and in an alloy it also counts how the atoms share the space.", "Our own script averages the atoms' charges, and gives any maximum of the density on a bond between two like atoms of a non-metal or metalloid to those atoms.", "Electrons between the atoms, as in an electride, count as an atom's unless the density has a maximum there."], "values": {"mean_charges_e": {"Zn": -0.93, "Ti": 1.63, "N": -1.86}, "charges_of_unlike_sites_e": {"Ti1": 1.44, "Ti2": 1.81, "N1": -1.82, "N2": -1.88}, "mean_basin_volumes_Å3": {"Zn": 20.4, "Ti": 8.9, "N": 11.2}}, "structure": {"cell": {"a": 2.993, "c": 23.133}, "sites": [["Zn", "2c", "1/3", "2/3", 0.25], ["Ti", "4e", 0, 0, 0.1547], ["Ti", "4f", "1/3", "2/3", 0.054], ["N", "2a", 0, 0, 0], ["N", "4f", "1/3", "2/3", 0.6065]], "relaxed_in": "r²SCAN", "starting_structure": "a calculated one from the Open Quantum Materials Database"}, "ground_state": {"method": "r²SCAN", "program": "our DFT code", "energy_above_hull_meV_per_atom": 26, "magnetic_order": "none"}, "run_times": {"this_property": ["Our DFT code, r²SCAN single point with Bader charges (16 atoms, 867 k-points): 14 s on 16 vCPUs (AMD EPYC)."]}}